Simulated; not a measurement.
{"formula": "C9H14N2O2S2", "space_group": "P-1", "property": "relaxed structure and formation energy", "method": {"name": "r²SCAN+rVV10", "program": "dft", "known_error": "On molecular and organic crystals with hydrogen in our tests, none with a Hubbard U, it put 14 formation energies 0.1 eV per atom below their measured enthalpies, and made volumes 5% too small, on average. Its competing phases and elements may have used any of our builds. Put on one zero, their energies agreed within 0.13 meV per atom in nine of ten, but about one magnetic run in fifty ended in another state."}, "notes": ["The hull is built from a list of measured and predicted phases of these elements, in the same method. Most of those were relaxed by a learned potential and then loosely by DFT, which in a few left the potential's cell as it was.", "The formation energy leaves out zero-point energy, which matters with so much hydrogen.", "The cohesive energy is relative to free atoms, and not to free molecules.", "An organic compound can lie far above the hull and still keep, since its bonds change only over high barriers.", "The groups are judged by their atoms' distances, and leave out bonds to metals.", "A label such as C1 counts that element's sites, in the structure's order.", "The formation energy is relative to graphite, H₂ molecules, O₂ molecules, N₂ molecules and orthorhombic S₈.", "Our list of phases has no other structure of this formula, so none was compared.", "In a crystal of molecules, the gap in r²SCAN+rVV10 was typically 35 to 45% narrower than by G₀W₀ in our tests."], "structure": {"cell": {"a": 6.455, "b": 7.035, "c": 12.569, "alpha": 101.91, "beta": 92.58, "gamma": 92.24}, "sites": [["C", "2i", 0.026, 0.4786, 0.2], ["C", "2i", 0.2828, 0.814, 0.649], ["C", "2i", 0.289, 0.9766, 0.7498], ["C", "2i", 0.2982, 0.2915, 0.2416], ["C", "2i", 0.3612, 0.1181, 0.2913], ["C", "2i", 0.377, 0.7138, 0.4263], ["C", "2i", 0.4123, 0.8802, 0.1238], ["C", "2i", 0.4346, 0.243, 0.9404], ["C", "2i", 0.4478, 0.2338, 0.4889], ["H", "2i", 0.0619, 0.4456, 0.1145], ["H", "2i", 0.0981, 0.6193, 0.2397], ["H", "2i", 0.141, 0.5236, 0.7917], ["H", "2i", 0.1722, 0.8393, 0.5864], ["H", "2i", 0.2001, 0.9373, 0.8145], ["H", "2i", 0.2307, 0.1098, 0.73], ["H", "2i", 0.2453, 0.6718, 0.667], ["H", "2i", 0.2236, 0.0405, 0.3115], ["H", "2i", 0.2743, 0.8353, 0.4307], ["H", "2i", 0.2816, 0.5901, 0.4406], ["H", "2i", 0.3124, 0.1516, 0.9653], ["H", "2i", 0.3601, 0.3348, 0.891], ["H", "2i", 0.4385, 0.6774, 0.3461], ["H", "2i", 0.4887, 0.6669, 0.9871], ["O", "2i", 0.0999, 0.3281, 0.2529], ["O", "2i", 0.4221, 0.3835, 0.2004], ["N", "2i", 0.496, 0.8177, 0.6138], ["N", "2i", 0.4892, -0.006, 0.2169], ["S", "2i", 0.163, 0.8799, 0.0824], ["S", "2i", 0.2002, 0.24, 0.5225]], "relaxed_in": "r²SCAN+rVV10", "before_relaxation": {"source": "a measured one from the Crystallography Open Database", "space_group": "P-1", "cell": {"a": 6.515, "b": 7.29, "c": 12.468, "alpha": 100.83, "beta": 93.21, "gamma": 91.15}, "sites": [["C", "2i", 0.027, 0.4713, 0.193], ["C", "2i", 0.2773, 0.8148, 0.6492], ["C", "2i", 0.2839, 0.9709, 0.7483], ["C", "2i", 0.3041, 0.2925, 0.2384], ["C", "2i", 0.3687, 0.1247, 0.2902], ["C", "2i", 0.3731, 0.7136, 0.4248], ["C", "2i", 0.4184, 0.888, 0.1274], ["C", "2i", 0.4327, 0.2403, 0.9334], ["C", "2i", 0.4547, 0.2357, 0.4881], ["H", "2i", 0.0483, 0.4387, 0.1146], ["H", "2i", 0.0993, 0.5902, 0.2241], ["H", "2i", 0.1204, 0.5169, 0.7963], ["H", "2i", 0.1788, 0.8409, 0.5909], ["H", "2i", 0.2041, 0.9352, 0.8069], ["H", "2i", 0.2279, 0.0866, 0.7291], ["H", "2i", 0.2378, 0.6939, 0.6686], ["H", "2i", 0.2463, 0.0549, 0.3091], ["H", "2i", 0.2832, 0.8201, 0.426], ["H", "2i", 0.2934, 0.6061, 0.4389], ["H", "2i", 0.3178, 0.1665, 0.9528], ["H", "2i", 0.3804, 0.3257, 0.887], ["H", "2i", 0.4307, 0.6817, 0.353], ["H", "2i", 0.4976, 0.6875, 0.9998], ["O", "2i", 0.1067, 0.3258, 0.2473], ["O", "2i", 0.4251, 0.3815, 0.1973], ["N", "2i", 0.4893, 0.8133, 0.6143], ["N", "2i", 0.4962, 0.0031, 0.2171], ["S", "2i", 0.1715, 0.8873, 0.0865], ["S", "2i", 0.2102, 0.2418, 0.5201]]}}, "values": {"formation_energy_eV_per_atom": -0.198, "energy_above_hull_meV_per_atom": 191, "cohesive_energy_eV_per_atom": 4.46, "band_gap_eV": 2.69, "gap_is_direct": false, "least_direct_gap_eV": 2.71, "density_g_per_cm3": 1.47, "volume_Å3_per_atom": 9.61, "magnetic_order": "none", "covalent_groups_of_non_metals_per_formula_unit": {"C9H14N2O2S2": 1}, "dimensions_of_bonding": 0, "is_polar": false, "nearest_neighbours_Å": {"C–H": 1.08, "C–O": 1.21, "C–N": 1.34, "C–S": 1.67}, "neighbours": {"C1": "3 H at 1.09 Å and 1 O at 1.45 Å", "C2 and C3": "2 H at 1.09 Å (109° apart), 1 N at 1.47 Å and 1 C at 1.52 Å (N–C–C 103 to 104°)", "C4": "2 O at 1.21 and 1.32 Å (126° apart) and 1 C at 1.54 Å", "C5": "1 H at 1.09 Å, 2 N at 1.45 and 1.46 Å and 1 C at 1.54 Å", "C6 and C8": "3 H at 1.08 to 1.10 Å and 1 C at 1.49 to 1.50 Å", "C7 and C9": "1 N at 1.34 Å, 1 C at 1.49 to 1.50 Å and 1 S at 1.67 Å", "H1, H2, H3, H4, H5, H6, H7, H8, H9, H10, H11, H12, H13 and H14": "1 C at 1.08 to 1.10 Å", "O1": "2 C at 1.32 and 1.45 Å (115° apart)", "O2": "1 C at 1.21 Å", "N1 and N2": "3 C at 1.34 to 1.47 Å", "S1 and S2": "1 C at 1.67 Å"}, "lowest_mixture_of_other_formulas": [{"formula": "C", "share_of_atoms": 0.293}, {"formula": "(NH4)2S", "space_group": "Fm-3m", "share_of_atoms": 0.284, "formation_energy_eV_per_atom": -0.377, "structure_is_from": "OQMD"}, {"formula": "H2O", "space_group": "R-3", "share_of_atoms": 0.207, "formation_energy_eV_per_atom": -1.067, "structure_is_from": "the Materials Project"}, {"formula": "(NH4)2S5", "space_group": "P2_1/c", "share_of_atoms": 0.129, "formation_energy_eV_per_atom": -0.3, "structure_is_from": "the Materials Project"}, {"formula": "CH4", "space_group": "I-43m", "share_of_atoms": 0.086, "formation_energy_eV_per_atom": -0.258, "structure_is_from": "the Materials Project"}], "energy_above_that_mixture_meV_per_atom": 191}, "measured": ["Measured at 107 K: a = 6.515 Å, b = 7.290 Å, c = 12.468 Å, α = 100.83°, β = 93.21° and γ = 91.15° (Chem.Commun., 2013; COD 7109727). The relaxed volume is 4.0% smaller. In the measured cell, the relaxed fractional coordinates put every atom but H within 0.10 Å of its measured place, and every H within 0.26 Å. A measured place of H is often rough, above all where it was found with X-rays, which hardly see H and put it too near the atom that it is bonded to."], "notes_on_the_results": {"notes": ["DFT reaches this structure both by itself and after a learned potential has taken the relaxation's first steps. No distortion of lower symmetry was looked for, except any that an order of spins or orbitals brings, so the crystal may be unstable against one.", "The strongest bonds, judged by their lengths, form separate C₉H₁₄O₂N₂S₂ groups, and the shortest contact between those is H–H at 2.17 Å. Between atoms other than H it is C–O at 3.04 Å.", "No moments survive from a start with parallel spins.", "The band gap is indirect, from the zone-boundary point k = (0.5, 0, −0.5) to Γ. The least direct gap lies at Γ. Here k is in the reciprocal axes of the conventional cell."]}, "run_times": {"relaxation_and_ground_state": ["The learned potential PET-MAD, first guess at the structure, which DFT may not use (58 atoms): 30 s on 4 vCPUs (Intel Xeon).", "r²SCAN+rVV10 single point, 2 runs (58 atoms, 18 k-points, spin-polarised): 11 to 12 s each on 16 vCPUs (AMD EPYC).", "r²SCAN+rVV10 relaxation, 4 runs (58 atoms): from 18 s (72 k-points, 2 steps) to 57 s (18 k-points, 14 steps) on 16 vCPUs, summing to 2.2 min.", "r²SCAN+rVV10 single point with band energies, 2 runs (58 atoms, 18 k-points): 11 s (bands at 31 k-points) and 19 s (bands at 53 k-points) on 16 vCPUs (AMD EPYC).", "Together these used 52 vCPU-minutes."]}}